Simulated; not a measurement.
{"formula": "LiLa2ReO6", "space_group": "P2_1/c", "property": "band gap and magnetic moments under pressure", "method": {"name": "r²SCAN, from cells of slightly less and more volume with the shape and atoms relaxed, at 0 K", "program": "dft", "known_error": "In our tests of r²SCAN on nine mostly stiff crystals without moments, the gap's dE/d ln V was on average 1.0 eV from the measured one and its dE/dP 7 meV per GPa, though a soft crystal's error per GPa can be many times that, and those tests say nothing of a magnet's slopes."}, "notes": ["The slopes leave out spin–orbit coupling, which can change them.", "The remaining notes are on the crystal's structure and ground state.", "The magnetic orders were compared without spin–orbit coupling, which is strong on Re, and can change which is lowest.", "r²SCAN can choose the wrong magnetic order, or give one to a crystal that really has none."], "caution": "Some of these results are doubtful; see the notes after them.", "structure": {"cell": {"a": 5.603, "b": 5.715, "c": 9.555, "beta": 125.19}, "sites": [["Li", "2a", 0, 0, 0], ["La", "4e", 0.2337, 0.0508, 0.747], ["Re", "2d", 0.5, 0, 0.5], ["O", "4e", 0.1653, 0.1995, 0.4541], ["O", "4e", 0.2637, 0.7224, 0.4551], ["O", "4e", 0.3449, 0.0192, 0.259]], "relaxed_in": "r²SCAN", "starting_structure": "a calculated one from the Materials Project"}, "values": {"gap_slope_with_pressure_meV_per_GPa": -1.9, "gap_slope_with_log_volume_eV": 0.19, "least_direct_gap_slope_with_log_volume_eV": 0.76, "log_moment_slope_with_log_volume": 0.29, "hydrostatic_bulk_modulus_GPa": 102}, "ground_state": {"method": "r²SCAN", "program": "dft", "energy_above_hull_meV_per_atom": 35, "band_gap_eV": 0.4, "band_gap_with_spin_orbit_eV": 0.41, "magnetic_order": "antiferromagnetic"}, "notes_on_the_results": {"notes": ["With 2% less and more volume (steps of 0.02 in ln V), and the shape and atoms relaxed, in the same magnetic order, the pressure changes by +2.12 and −1.98 GPa, which is a bulk modulus of 102 GPa. Each 1% of volume changes a by 0.15%, b by 0.61% and c by 0.17%, and the angles too.", "The r²SCAN gap changes by −5 meV when squeezed and by +3 meV when stretched, so dE/d ln V is 0.19 eV and dE/dP is −1.9 meV per GPa.", "The least direct gap changes by −17 meV when squeezed and by +13 meV when stretched, so its dE/d ln V is 0.76 eV and its dE/dP is −7.4 meV per GPa.", "The integral of the spin density's size, which is 0.20 μB per atom, changes by −0.62% when squeezed and by +0.54% when stretched, so d ln m/d ln V is 0.29.", "A slope of under 1 eV in the volume is within the method's error, so even its sign is unsure.", "The remaining notes are on the crystal's structure and ground state.", "Without a U, the gap in r²SCAN of a compound with moments on an open d shell can be several times too narrow."]}, "run_times": {"this_property": ["r²SCAN relaxation in a fixed cell, 9 runs (40 atoms, 90 k-points, spin-polarised): from 87 s (3 steps) to 3.9 min (6 steps) on 16 vCPUs (AMD EPYC), summing to 22 min.", "r²SCAN single point with band energies, 3 runs (40 atoms, 90 k-points, bands at 57 k-points, spin-polarised): 81 to 90 s each on 16 vCPUs (AMD EPYC), summing to 4.3 min.", "Together these used 6.9 vCPU-hours."]}}